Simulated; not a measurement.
{"formula": "PuBr3·6H2O", "space_group": "P2/c", "property": "a calculation that gave no result", "of": {"calculation": "harmonic phonons", "settings": {"functional": "r2SCAN", "listed": true}}, "method": {"name": "harmonic phonons, for the crystal as relaxed in r²SCAN+rVV10", "program": "dft"}, "notes": ["The remaining notes are on the crystal's structure and ground state.", "A partly filled 5f shell has several states in r²SCAN, and a calculation can end in one that is up to 0.1 eV per atom above the lowest, with another gap and another ranking of the magnetic orders.", "r²SCAN puts the filled 5f levels of plutonium too high and the empty ones too low, so the real gap may be much wider than r²SCAN's, as it was by 1.5 to 2 eV in our tests of three dioxides.", "With spin–orbit coupling a gap in r²SCAN+rVV10 is usually too narrow, so it needn't be nearer the real one than the gap without.", "r²SCAN+rVV10 can choose the wrong magnetic order, or give one to a crystal that really has none."], "caution": "The crystal's structure or ground state is in some doubt; see the notes after the results.", "structure": {"cell": {"a": 8.138, "b": 6.692, "c": 12.533, "beta": 127.39}, "sites": [["Pu", "2e", 0, 0.1772, 0.25], ["O", "4g", 0.0559, 0.4318, 0.1372], ["O", "4g", 0.2676, 0.0661, 0.2271], ["O", "4g", 0.3321, 0.3175, 0.4363], ["H", "4g", 0.0279, 0.4455, 0.8947], ["H", "4g", 0.1949, 0.4757, 0.1716], ["H", "4g", 0.2502, 0.0957, 0.1441], ["H", "4g", 0.3304, 0.0661, 0.7536], ["H", "4g", 0.3707, 0.3436, 0.5256], ["H", "4g", 0.459, 0.2675, 0.4531], ["Br", "2f", 0.5, 0.6334, 0.25], ["Br", "4g", 0.2087, 0.161, 0.9507]], "relaxed_in": "r²SCAN+rVV10", "starting_structure": "a measured one from the Crystallography Open Database"}, "ground_state": {"method": "r²SCAN+rVV10", "program": "dft", "energy_above_hull_meV_per_atom": 0, "magnetic_order": "ferromagnetic", "kind_of_order_is_decided_in_this_method": false}, "notes_on_the_results": {"notes": ["It was stopped before it finished.", "The remaining notes are on the crystal's structure and ground state.", "The ground state's moments on plutonium are the spins alone, without the orbital moments that spin–orbit coupling brings. The real moments on plutonium, and their order, may be quite different, or they may vanish.", "The magnetic order is undecided, since the lowest states are too close to rank with confidence."]}, "run_times": {"this_calculation": ["r²SCAN+rVV10 single point, with its SCF unconverged, 220 runs (spin-polarised): from 20 min (44 atoms, 128 k-points) to 3.7 h (88 atoms, 64 k-points) on 16 vCPUs, summing to 411 h.", "r²SCAN+rVV10 single point (44 atoms, 128 k-points, spin-polarised): 6.4 min on 16 vCPUs (Intel Xeon).", "r²SCAN+rVV10 single point (44 atoms, 128 k-points, spin-polarised): 33 min on 32 vCPUs (Intel Xeon).", "PBEsol+U single point (44 atoms, 24 k-points, spin-polarised): 28 s on 16 vCPUs (Intel Xeon).", "Together these used 6602 vCPU-hours."]}}